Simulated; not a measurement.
{"material": "amorphous Zn₄₈Sn₃₂Si₂₀ oxide", "family": "amorphous oxide semiconductors", "design": {"base": "Zn", "second": "Sn", "second_percent": 32, "third": "Si", "third_percent": 20, "fourth": null, "fourth_percent": 0}, "nominal_atomic_percent": {"O": 60.32, "Si": 7.94, "Sn": 12.7, "Zn": 19.05}, "method": "One cell of this glass, which learned potentials quenched from the melt and DFT then relaxed. One cell's values scatter about the glass's. Springs kept the hot anions from pairing. So fast a quench leaves more disorder than a real glass has, and the composition may really crystallise or unmix. VASP then calculated the cells in r²SCAN+rVV10 at one k-point, without spin. A cell counts as relaxed if no force is over 0.15 eV/Å. A learned potential proposes how the ions follow a strain or a field, and directions in which it slides are pinned. That can leave one cell's modulus a fifth too high. The moduli are Voigt's averages, an upper bound. Neighbours are counted within 1.32 times the cation's usual distance to its three nearest anions, and their means are over the cations. The mean bond length averages each kind of bond's median. The formation energy is from the elements' crystals and molecules, whose runs had their own cutoff and k-meshes, with no correction. The electrons' responses are plain r²SCAN's. ε∞ is from our DFT code, by perturbation theory on a 3×3×3 mesh, with the cells as VASP had relaxed them. The ions' part of κ is VASP's, with Born charges from a finite field at one k-point. The spectrum is VASP's, of independent electrons on a 3×3×3 mesh, with the empty bands raised by HSE06's shift. Tauc's line is fitted where α is 30,000 to 200,000 per cm, and no gap is given where it ends well below the cells' lowest transitions. The index is at 633 nm, from our DFT code's ε∞, with that spectrum's dispersion.", "check_against_measurements": {"summary": "Against measurements on dense films and bulk glasses of oxides and oxynitrides, this method's mean error, and its root-mean-square error in a change, were: density 1% low and 5% (45 cases); Young's modulus 18% low and 21% (29 cases); index 1% high and 3% (34 cases); dielectric constant κ 3% low and 37% (76 cases); Tauc gap 13% low and 23% (31 cases, and 1 with no value). Over amorphous materials of all sorts, they were 1% high and 2% for 50 bond lengths, and 1% high and 13% for 53 coordination numbers. No formation energy or thermal conductivity was compared. Those cases had ε∞ from VASP's finite field at one k-point, so the index and κ with our DFT code's ε∞ haven't been compared with measurements.", "properties": {"density": {"bar": "met", "least_change_taken_as_resolved": "12%"}, "Young's modulus": {"bar": "missed, with an error in a change of 21% (23% among films), against a bar of 11% and 64% for predicting no change", "least_change_taken_as_resolved": "26%"}, "refractive index": {"bar": "missed, with an error in a change of 4.1% among films, against a bar of 3.5% and 19% for predicting no change", "least_change_taken_as_resolved": "7%"}, "dielectric constant κ": {"bar": "missed, with an error in a change of 37% (45% among films), against a bar of 15% and 90% for predicting no change", "least_change_taken_as_resolved": "57%"}, "mean bond length": {"bar": "missed, with an error in a change of 2.7% among films, against a bar of 2% and 22% for predicting no change", "least_change_taken_as_resolved": "4%"}, "mean coordination number": {"bar": "missed, with an error in a change of 13% (15% among films), against a bar of 10% and 69% for predicting no change", "least_change_taken_as_resolved": "17%"}}}, "atoms_in_the_cell": {"O": 61, "Si": 8, "Sn": 13, "Zn": 19}, "density_g_per_cm3": 5.405, "youngs_modulus_gpa": 105.414, "mean_coordination": 4.775, "mean_bond_length_angstrom": 1.969, "formation_energy_ev_per_atom": -1.961, "static_dielectric_constant": 12.546, "refractive_index": 1.96, "bulk_modulus_gpa": 107.98, "shear_modulus_gpa": 39.413, "electronic_dielectric_constant": 3.71, "hse06_gap_between_levels_at_gamma_ev": 3.091, "failures": [], "structure_from_the_learned_potential": {"cubic_cell_side_angstrom": 10.698, "positions_angstrom": {"O": [[4.384, 8.653, 1.761], [1.844, 7.771, 0.312], [7.797, 2.338, 8.271], [0.172, 5.131, 0.128], [8.342, 3.419, 5.871], [1.241, 10.281, 6.097], [4.868, 2.747, 8.998], [10.405, 2.614, 9.934], [5.87, 4.386, 0.706], [3.428, 6.593, 3.856], [8.412, 7.619, 1.207], [8.015, 6.163, 6.215], [5.033, 0.37, 7.933], [9.213, 6.822, 9.099], [1.276, 9.571, 9.053], [8.177, 0.337, 3.477], [8.638, 5.502, 3.196], [1.378, 7.737, 5.427], [4.944, 9.738, 5.192], [4.536, 0.576, 10.562], [7.043, 8.266, 3.67], [9.946, 0.819, 8.009], [10.606, 5.413, 5.615], [8.236, 9.974, 9.289], [7.123, 1.71, 10.572], [1.835, 10.38, 0.799], [5.896, 6.171, 2.52], [0.713, 2.416, 6.294], [3.743, 5.863, 1.039], [7.222, 9.848, 1.291], [1.899, 2.45, 1.183], [5.795, 4.218, 6.874], [3.4, 8.182, 7.072], [3.332, 2.693, 6.226], [2.923, 5.484, 6.386], [10.246, 9.253, 0.374], [2.501, 9.211, 3.379], [9.874, 8.323, 3.466], [6.691, 8.048, 8.074], [2.465, 4.307, 9.126], [6.105, 7.672, 10.573], [8.455, 4.146, 10.667], [9.783, 2.715, 3.228], [2.371, 1.502, 4.164], [5.596, 6.882, 5.636], [9.889, 4.462, 8.28], [4.832, 0.77, 2.671], [1.091, 6.402, 2.743], [2.657, 1.436, 8.785], [7.38, 10.281, 6.405], [4.308, 6.045, 8.365], [6.652, 5.327, 9.098], [6.101, 2.058, 5.368], [7.289, 2.554, 2.427], [4.363, 3.847, 2.822], [1.765, 3.907, 4.315], [10.032, 8.3, 6.988], [1.583, 6.809, 8.216], [9.301, 1.012, 1.249], [0.01, 0.005, 3.082], [6.49, 4.431, 4.367]], "Si": [[1.982, 2.595, 5.316], [6.734, 3.518, 5.662], [1.109, 9.235, 10.641], [3.059, 6.657, 7.502], [9.919, 4.214, 9.935], [4.898, 5.013, 1.873], [4.241, 1.143, 9.104], [8.66, 1.707, 2.701]], "Sn": [[7.079, 6.348, 4.314], [6.326, 6.235, 7.366], [8.913, 1.12, 9.8], [1.668, 5.883, 4.668], [6.316, 8.118, 1.792], [2.773, 7.488, 2.147], [9.14, 9.641, 2.083], [3.779, 3.906, 7.67], [0.737, 9.345, 4.301], [9.743, 6.268, 7.258], [1.288, 8.688, 7.292], [6.75, 3.437, 9.681], [7.947, 8.088, 9.858]], "Zn": [[4.119, 8.021, 4.964], [2.601, 3.11, 2.718], [5.127, 6.108, 10.193], [3.625, 10.49, 1.401], [7.824, 4.356, 1.822], [6.64, 1.205, 7.123], [8.936, 9.858, 7.388], [5.575, 2.404, 3.454], [9.92, 6.687, 2.231], [9.593, 2.721, 7.197], [9.551, 4.144, 4.475], [1.164, 0.972, 7.607], [6.842, 10.085, 4.562], [0.767, 1.134, 1.804], [3.722, 0.135, 4.229], [1.685, 5.934, 10.077], [6.116, 0.743, 1.147], [5.632, 9.381, 7.108], [1.79, 2.749, 10.054]]}}, "structure_relaxed_by_dft": {"cubic_cell_side_angstrom": 10.699, "positions_angstrom": {"O": [[4.388, 8.659, 1.778], [1.861, 7.783, 0.302], [7.798, 2.352, 8.286], [0.154, 5.165, 0.151], [8.354, 3.424, 5.879], [1.235, 10.285, 6.092], [4.869, 2.752, 8.999], [10.403, 2.623, 9.955], [5.86, 4.356, 0.716], [3.432, 6.589, 3.854], [8.408, 7.604, 1.188], [8.027, 6.168, 6.222], [5.035, 0.369, 7.932], [9.186, 6.814, 9.093], [1.281, 9.574, 9.041], [8.177, 0.323, 3.474], [8.657, 5.5, 3.192], [1.37, 7.736, 5.417], [4.944, 9.736, 5.189], [4.538, 0.582, 10.568], [7.056, 8.269, 3.672], [9.948, 0.82, 8.026], [10.619, 5.409, 5.624], [8.234, 9.972, 9.288], [7.123, 1.712, 10.584], [1.829, 10.4, 0.791], [5.911, 6.166, 2.519], [0.704, 2.416, 6.301], [3.749, 5.867, 1.041], [7.222, 9.841, 1.294], [1.876, 2.476, 1.193], [5.793, 4.22, 6.872], [3.389, 8.19, 7.068], [3.321, 2.694, 6.226], [2.922, 5.487, 6.376], [10.251, 9.249, 0.371], [2.492, 9.214, 3.368], [9.893, 8.304, 3.436], [6.672, 8.048, 8.075], [2.459, 4.308, 9.122], [6.085, 7.673, 10.577], [8.448, 4.159, 10.678], [9.793, 2.706, 3.227], [2.366, 1.497, 4.164], [5.603, 6.868, 5.627], [9.903, 4.467, 8.294], [4.826, 0.776, 2.677], [1.099, 6.396, 2.729], [2.658, 1.438, 8.786], [7.392, 10.282, 6.402], [4.303, 6.046, 8.353], [6.638, 5.331, 9.104], [6.111, 2.057, 5.377], [7.291, 2.546, 2.436], [4.365, 3.857, 2.844], [1.75, 3.904, 4.312], [10.031, 8.298, 6.986], [1.568, 6.806, 8.205], [9.302, 1.003, 1.249], [0.004, 0.002, 3.079], [6.505, 4.435, 4.369]], "Si": [[1.969, 2.593, 5.315], [6.743, 3.52, 5.667], [1.113, 9.243, 10.633], [3.052, 6.66, 7.495], [9.917, 4.226, 9.952], [4.903, 5.01, 1.877], [4.246, 1.146, 9.104], [8.665, 1.696, 2.704]], "Sn": [[7.107, 6.351, 4.315], [6.331, 6.234, 7.363], [8.904, 1.119, 9.808], [1.666, 5.881, 4.655], [6.314, 8.112, 1.796], [2.777, 7.489, 2.147], [9.139, 9.624, 2.076], [3.782, 3.912, 7.663], [0.731, 9.345, 4.294], [9.759, 6.267, 7.263], [1.287, 8.69, 7.281], [6.744, 3.443, 9.696], [7.923, 8.086, 9.851]], "Zn": [[4.136, 8.012, 4.958], [2.62, 3.101, 2.721], [5.096, 6.118, 10.183], [3.616, 10.496, 1.404], [7.83, 4.345, 1.836], [6.659, 1.206, 7.132], [8.943, 9.864, 7.392], [5.579, 2.409, 3.462], [9.936, 6.655, 2.165], [9.601, 2.726, 7.209], [9.576, 4.139, 4.473], [1.164, 0.97, 7.622], [6.838, 10.097, 4.56], [0.749, 1.153, 1.808], [3.71, 0.125, 4.228], [1.68, 5.938, 10.075], [6.114, 0.744, 1.156], [5.633, 9.388, 7.101], [1.79, 2.744, 10.062]]}}, "run_times": ["r²SCAN response to a field in our DFT code, 4 runs (98 to 101 atoms): 28 to 33 s each on one H100."]}